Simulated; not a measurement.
{"formula": "Ca6Ir7Al16", "space_group": "Fm-3m", "property": "optical response and colour of a metal", "method": {"name": "r²SCAN", "program": "dft", "known_error": "In our tests on 21 metals, its reflectance near 633 nm missed the measured one by 4 percentage points in the median, but by 19 to 28 in copper, TiN and AuAl₂, and in an earlier test by 38 in VN."}, "notes": ["The spectrum is that of independent particles, without local fields or spin–orbit coupling. The free electrons' damping isn't calculated, but taken as 0.1 eV. The transitions between bands are smeared by 0.1 eV, and their lifetimes, which would smooth peaks and dips, are left out.", "A reflectance is a flat surface's at normal incidence, and the colour is that of its mirror reflection in daylight. They and ε are means over polarisations. The film is free-standing and has that mean ε, and the sunlight is AM1.5G. The sphere is far smaller than the wavelength, and a value for a range is a mean over photon energy. The dip is the lowest clear local minimum from 390 to 750 nm, and its place is only rough.", "The lowest plasmon is taken as the first energy at which ε₁ rises through zero with an ε₂ under 2, or under 5 if that zero is sharp. The strongest peak of energy loss can lie far higher. Over 8 eV ε₁ often grazes zero, so the plasmon can be many eV wide, and another zero could have counted. Its energy hasn't been tested against measurement."], "structure": {"cell": {"a": 12.605}, "sites": [["Ca", "24e", 0.2928, 0, 0], ["Ir", "4a", 0, 0, 0], ["Ir", "24d", 0, 0.25, 0.25], ["Al", "32f", 0.1196, 0.1196, 0.1196], ["Al", "32f", 0.3265, 0.3265, 0.3265]], "relaxed_in": "r²SCAN", "starting_structure": "a guess, made by putting other elements into another crystal's structure, and relaxing or resizing it with learned potentials"}, "values": {"unscreened_plasma_energy_of_free_electrons_eV": 2.33, "lowest_plasmon_eV": 16.73, "interband_onset_eV": null, "reflectance_percent": {"450 nm": 28, "550 nm": 51, "633 nm": 55, "650 nm": 55}, "permittivity_at_633_nm": {"ε1": -4.1, "ε2": 16}, "dip_in_reflectance": {"wavelength_nm": 460, "reflectance_percent": 28}, "interband_ε2": {"0.5 eV": 106, "0.75 eV": 37, "1 eV": 27, "1.25 eV": 22, "1.5 eV": 24, "2 eV": 15, "3 eV": 7.8, "5 eV": 7.5}, "plasmonic_quality_−ε1/ε2_at_633_nm": 0.26, "colour_CIELAB": {"L*": 76, "a*": -1, "b*": 24, "C*": 24}, "sunlight_absorbed_by_an_opaque_piece_percent": 46, "daylight_through_a_10_nm_film_percent": 39, "absorption_of_a_small_sphere_in_water_um2_per_um3": {"400 to 700 nm": 22, "700 to 1350 nm": 6.4}, "mean_interband_ε2_from_800_to_2500_nm": 35}, "ground_state": {"method": "r²SCAN", "program": "dft", "energy_above_hull_meV_per_atom": 0, "magnetic_order": "none"}, "notes_on_the_results": {"notes": ["The mean ε₁ first rises through zero at 1.39 eV, but with an ε₂ of 22 that is too damped to count as a plasmon. The lowest zero that is sharp, or has little loss, is the plasmon at 16.73 eV.", "Up to 8 eV, the mean ε₂ of the transitions between bands has local peaks of 12 at 4.0 eV and 8.1 at 6.3 eV. It is already over 1 at 0.3 eV, the lowest energy that is looked at, so no onset is given. A clear window, in which it stays under 1 just above the plasmon, is looked for only where the plasmon lies under 5 eV.", "Between 0.5 and 5 eV, a small sphere of it in water absorbs with its most prominent peak at 2.45 eV, where its cross-section for each volume is 34 μm² per μm³ and ε is −1.2 + 7.0i. By 5 eV that cross-section has risen further, to 65. The sphere's plasmon needs ε₁ near −3.5 and a small ε₂.", "The remaining notes are on the crystal's structure and ground state.", "Spin–orbit coupling takes the ground state's density of states at the Fermi level from 0.27 to 0.36 per eV per atom."]}, "run_times": {"this_property": ["r²SCAN single point with independent-particle optics (29 atoms, 5×5×5 k-mesh, 326 bands, k·p interpolation between the k-points): 2.1 min on 4 vCPUs (AMD EPYC)."]}}